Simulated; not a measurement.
{"fragment": "cyclo[CH2CH2CH2CHCH]", "formula": "C5H8", "face": "γ-TiAl(110)", "about": "Part of a network of reactions for the thermal atomic layer deposition of TiAl on itself. The slab was cut from the crystal at rev-vdW-DF2's lattice (a = 2.808, c = 4.064 Å), and is 8.4 Å thick, with its lowest 57% of atoms held and Al outermost. Its indices are those of the usual four-atom cell, whose a is √2 times that one. In rev-vdW-DF2 it had the lowest surface energy, by only 1 to 3%, of 8 endings of 5 low-index faces that aren't polar, each in its smallest cell, at chemical potentials midway between those of the film's equilibria with its two neighbouring solids. In rev-vdW-DF2's tests of this slab with Cl, CO and an adatom, a finer k-mesh than the energies' moved an energy of adsorption by up to 0.02 eV (1.3%), a wider cell (where the site was the same) by 0.02 eV (1.4%), and more held layers by 0.09 eV (6.0%), where the percentages are of those energies' mean size. The film is taken to be this form of the crystal, though it may grow in another, or be amorphous. The clean slab has no moment in rev-vdW-DF2, but r²SCAN+rVV10 has a magnetic state that is 5 meV an atom lower, which isn't used.", "method": "Plane-wave PAW DFT. rev-vdW-DF2 made the structures and vibrations, from starts that learned potentials proposed, and r²SCAN+rVV10, optB88-vdW and RPBE are single points on those structures. optB88-vdW is close kin to rev-vdW-DF2, so their agreement shows little, and RPBE has no dispersion, so it binds large fragments too weakly. A star marks what is adsorbed. Each fragment is alone in its cell on a clean face, where a film that grows is crowded and rough. Energies are electronic, with no zero-point energy unless they say so. The slab is Al48Ti36, with its lowest 48 atoms held, in a cell of 1.37 nm² by 25 Å, with a dipole correction. Its k-mesh is 2×2 shifted for structures and 3×3 for energies, which are extrapolated from a Gaussian smearing of 0.2 eV. Each energy had a search for lower electronic states. rev-vdW-DF2's also tested for a magnet, and the other methods have spin only where it found one. Free molecules and solids were relaxed in rev-vdW-DF2 too, in cells and meshes of their own, and each method has one cutoff for them and the slab. Atoms count as bonded within 1.22 times the sum of their covalent radii plus 0.1 Å, and hollows of different stacking aren't told apart. Wavenumbers are with the slab held still, so by the reduced mass the stretch of a bond to one of its atoms is too low, by up to about half where that atom is much the lighter.", "search": "The learned potential PET-MAD relaxed 112 starts, which were made by docking it at random sites. It then tried 96 changes to the lowest. Another learned potential relaxed 144 more starts. DFT relaxed 5 of the proposed structures.", "known_errors": ["Against 9 binding energies of H, O and small molecules on Ru, Rh and Ir, derived from measurements, the mean absolute error was 0.33 eV (29% of the mean size) in rev-vdW-DF2, 0.49 (43%) in r²SCAN+rVV10, 0.33 (29%) in optB88-vdW and 0.29 (25%) in RPBE. In rev-vdW-DF2, all of them were too strong. RPBE's error is mostly that of NH₃ and two alkanes, which it binds too weakly or not at all. In rev-vdW-DF2, 7 differences between them of over 0.2 eV (0.61 on average) were 25% off, and 100% had the right sign. So rev-vdW-DF2 missed our pass mark (0.2 eV and 25%, with differences under 50% off and 85% right in sign). Trends between faces are barely tested. No measured case had a halogen, a precursor or a large ligand, or was on Mo or a compound.", "A random 75 early fragments were searched again, about three times as hard and from another seed. In rev-vdW-DF2 that found a state over 0.1 eV lower (3% of a mean formation energy) in 6 of them, by at most 0.8 eV. The larger ones among them had had about 50 to 65 starts on PET-MAD, where later ones have 112."], "adsorption_energy_eV": {"reaction": "cyclo[CH2CH2CH2CHCH](g) → cyclo[CH2CH2CH2CHCH]*", "rev-vdW-DF2": -0.54, "r²SCAN+rVV10": -0.57, "optB88-vdW": -0.6, "RPBE": 0.1, "range": "0.70 eV, 155% of their mean size (0.06 eV without RPBE)", "signs": "differ, but only by RPBE's"}, "formation_energy_eV": {"reaction": "5 CH4(g) → cyclo[CH2CH2CH2CHCH]* + 6 H2(g)", "rev-vdW-DF2": 4.27, "r²SCAN+rVV10": 4.85, "optB88-vdW": 4.2, "RPBE": 5.48, "range": "1.28 eV, 27% of their mean size (0.65 eV without RPBE)", "signs": "agree"}, "desorption": {"about": "Whole, by detailed balance with an ideal gas, assuming that every collision sticks with no barrier, on 15 sites a nm². It may react sooner. The adsorbate's atoms vibrate harmonically on a rigid slab, with imaginary modes and those under 50 cm⁻¹ raised to that, which understates the entropy of what is loosely bound.", "°C": [200, 300, 400], "rev-vdW-DF2_zero_point_change_on_adsorbing_eV": 0.01, "free_energy_of_adsorption_at_10_Pa_eV": {"rev-vdW-DF2": [0.65, 0.89, 1.13], "r²SCAN+rVV10": [0.62, 0.86, 1.09], "optB88-vdW": [0.6, 0.84, 1.07]}, "log10_rate_constant_per_s": {"rev-vdW-DF2": [11.0, 11.8, 12.3], "r²SCAN+rVV10": [10.6, 11.5, 12.1], "optB88-vdW": [10.4, 11.3, 11.9], "range": [0.6, 0.5, 0.4]}, "unbound_at_this_structure_or_too_weakly_bound_for_a_rate_in": ["RPBE"]}, "in_rev-vdW-DF2": {"bonded": "no bond to the slab", "bonds_to_the_slab_Å": "none, and the nearest contact is 2.65 Å", "own_bonds_Å": {"C1–C3": 1.35, "C3–C5": 1.5, "C5–C8": 1.55, "C1–C11": 1.5, "C8–C11": 1.55}, "bader_charge_e": -0.08, "bader_charges_e": {"C1": -0.12, "C3": -0.12, "C5": 0.03, "C8": 0.03, "C11": 0.03}, "work_function_eV": {"clean": 4.29, "with_it": 3.83}, "largest_move_of_a_slab_atom_Å": 0.1, "wavenumbers_cm-1": "30 51 59 72 108 121 143 360 618 707 766 773 858 883 886 930 957 1017 1018 1094 1111 1183 1193 1245 1266 1282 1338 1415 1418 1439 1569 2891 2914 2915 2938 2940 3003 3074 3093", "poses_and_their_eV_above_it_on_the_structures_mesh": [["no bond to the slab", 0.0], ["no bond to the slab", 0.03]], "structure_Å": "C1 0.00 0.00 2.79; H2 0.64 0.85 2.54; C3 -1.35 0.02 2.79; H4 -1.96 0.89 2.54; C5 -1.94 -1.27 3.29; H6 -2.71 -1.67 2.60; H7 -2.45 -1.09 4.25; C8 -0.72 -2.21 3.43; H9 -0.73 -2.77 4.37; H10 -0.73 -2.96 2.62; C11 0.54 -1.31 3.30; H12 1.05 -1.15 4.27; H13 1.30 -1.74 2.62"}, "run_times": ["a search for a fragment's poses with the learned potential PET-MAD (97 atoms): 645 s on 16 vCPUs (AMD EPYC).", "relaxations with a learned potential, and not DFT (97 atoms): 22 s on one shared H100.", "rev-vdW-DF2 relaxation of a slab, 6 runs (84 to 97 atoms): 24 to 678 s each on 16 vCPUs (AMD EPYC, Intel Xeon).", "rev-vdW-DF2 single point on a slab, with a search for lower electronic states, 3 runs (84 to 97 atoms): 22 to 264 s each on 16 vCPUs (AMD EPYC).", "r²SCAN+rVV10 single point on a slab, with a search for lower electronic states, 2 runs (84 to 97 atoms): 85 to 183 s each on 16 vCPUs (AMD EPYC, Intel Xeon).", "optB88-vdW single point on a slab, with a search for lower electronic states, 2 runs (84 to 97 atoms): 35 to 52 s each on 16 vCPUs (AMD EPYC).", "RPBE single point on a slab, with a search for lower electronic states, 2 runs (84 to 97 atoms): 26 to 211 s each on 16 vCPUs (AMD EPYC, Intel Xeon).", "rev-vdW-DF2 force constants of an adsorbate by finite differences in the DFT code, 3 runs (97 atoms): 300 to 680 s each on 16 vCPUs (AMD EPYC, Intel Xeon)."]}